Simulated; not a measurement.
{"formula": "ScTaRu", "space_group": "I4/mmm", "property": "Bader charges", "method": {"name": "r²SCAN, with Bader's analysis of the density", "program": "our DFT code", "known_error": "In our tests on over 100 crystals, our DFT code's and VASP's mean charges of an element differed by 0.01 e in the median, and by about 0.3 e at most, in perchlorates, where our DFT code's match a calculation with all the electrons."}, "notes": ["A Bader charge is not an oxidation state: in a salt it's usually smaller, and in an alloy it also counts how the atoms share the space.", "Our own script averages the atoms' charges, and gives any maximum of the density on a bond between two like atoms of a non-metal or metalloid to those atoms.", "Electrons between the atoms, as in an electride, count as an atom's unless the density has a maximum there.", "The values leave out spin–orbit coupling."], "values": {"mean_charges_e": {"Sc": 1.13, "Ta": 0.65, "Ru": -1.78}, "mean_basin_volumes_Å3": {"Sc": 18.2, "Ta": 15.3, "Ru": 24.2}}, "structure": {"cell": {"a": 3.121, "c": 23.688}, "sites": [["Sc", "4e", 0, 0, 0.0741], ["Ta", "4e", 0, 0, 0.2107], ["Ru", "4e", 0, 0, 0.3541]], "relaxed_in": "r²SCAN", "starting_structure": "a calculated one from the Alexandria database"}, "ground_state": {"method": "r²SCAN", "program": "our DFT code", "energy_above_hull_meV_per_atom": 78, "magnetic_order": "none"}, "run_times": {"this_property": ["Our DFT code, r²SCAN single point with Bader charges (6 atoms, 1,024 k-points): 40 s on 4 vCPUs (Intel Xeon)."]}}